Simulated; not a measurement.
{"subject": "Diffusion of V along the coincidence interface of Mo(110) with β-Si3N4(0001)", "series": ["Solutes and the host's own atoms diffusing along the coincidence interface of Mo(110) with β-Si3N4(0001), in which the moving element changes", "Diffusion of V along interfaces of Mo (bcc), in which the liner or cap changes"], "method": "Plane-wave PAW r²SCAN, at a cutoff of 510 eV, with no spin–orbit coupling, zero-point energy, tunnelling or entropy. The periodic cell has 202 sites and one defect, 7.7 Å from its images. Its size is fixed, as are the atoms at its second interface, 13.0 Å away through the Mo and 12.1 Å on the other side. The perfect crystal's cell has 128 sites, and meshes that are about as dense. A learned potential proposed the defect's forms and the hops between them, some of several atoms at once, from 4.5 Å into the Mo, where heights are negative, to 1.0 Å beyond the interface. The guest wasn't tried on the sites of the Si3N4 or inside that, where it may lie lower. An optimiser of ours then relaxed on r²SCAN's forces the forms that might be lowest, and the forms and saddles of the lowest routes, aiming at 0.03 eV/Å, on 3 k-points and with a Gaussian smearing of 0.25 eV. It passed by those of the host's hops that the potential, corrected by the case's DFT results, put about 0.3 eV or more under their route's top. For some lesser hop it found only a path that stays under the route's top, and no saddle. Hops in which atoms pass from site to site in a ring round the cell were left out. Each relaxed hop was traced from end to end, in steps that move no atom by more than about 1 Å, so a short one may have no points but its ends and its top. No frequencies were calculated. Each energy is a single point on 24 k-points, with a search for lower electronic states, extrapolated from a smearing of 0.15 eV. There the program solves a few k-points and interpolates to the rest, and the search's trials take a coarser mesh. The other methods are such single points on r²SCAN's deciding structures, on 24 k-points, scaled to their own volume of Mo: PBEsol (480 eV, lengths × 0.9932) and RPBE (480 eV, lengths × 1.008). Lengths, charges and moments are r²SCAN's. A route is a chain of hops that carries V on without end, at least partly along the named direction, and its migration barrier is its highest point over that defect's lowest form. A guest and its vacancy or extra atom travel together, within about half the cell's width, so routes on which they part are left out. Each activation energy counts from the lowest state in its own cell, so where the interface binds the mover it can have a higher one than the crystal and still carry more. An activation energy adds the cost of forming that defect from the lowest state of V in the same cell, with the host's atoms taken from or given to the perfect crystal.", "known_errors": "In random cases without a gap, a second search, twice as hard and on another potential, changed the easiest direction's value by 0.03 eV on average (2% of the mean value), and by over 0.1 eV in 4 of 32, and the other direction's by 0.02 eV on average (1% of the mean value), and by over 0.1 eV in 3 of 32. In tests, mostly of metals' grain boundaries, a new search in a cell of about twice the area changed the easiest direction's value by 0.15 eV on average (8% of the mean value), and by over 0.1 eV in 7 of 12, and the other direction's by 0.13 eV on average (6% of the mean value), and by over 0.1 eV in 3 of 11. One ordered boundary or interface at 0 K isn't a real one, which is more disordered and has many routes.", "lab_check": "This sort missed its lab check, of activation energies along wires' interfaces. Real liners and caps are often amorphous, and ours are crystals.", "clean_interface": {"method": "r²SCAN", "surface_cells_of_wire_and_partner": [15, 2], "angle_between_their_shortest_lattice_vectors_deg": 19.5, "wire_strain_percent": 0, "partner_principal_strains_percent": [3.6, 1.5], "wire_thickness_A": 13.0, "partner_thickness_A": 12.1, "wire_atoms_in_a_full_layer": 15, "wire_atoms_added_at_the_interface": 0, "wires_outer_layers": [{"atoms": 15, "spacing_from_the_partners_first_layer_A": 1.93}], "pairs_across_the_interface": {"Mo-N": {"shortest_A": 2.11, "within_2.7_A": {"pairs_per_nm2": 15.2, "mean_A": 2.3}}, "Mo-Si": {"shortest_A": 2.39, "within_3.18_A": {"pairs_per_nm2": 18.0, "mean_A": 2.68}}}, "work_of_parting_one_layer_within_the_wire_J_m2": 5.85, "found_by": "learned potentials' searches over translations and the number of the wire's atoms, with the lowest forms relaxed in r²SCAN. The orientation and termination were chosen, and the interface was kept sharp."}, "in_the_perfect_crystal": [{"defect": "V on a site", "searched": {"PET-MAD": {"starts": 5, "forms": 1}, "r²SCAN": {"forms": 1}}, "forms": [{"form": "A", "V": {"neighbours_A": {"Mo": [2.71, 2.71, 2.71, 2.71, 2.71, 2.71, 2.71, 2.71, 3.14, 3.14, 3.14, 3.14, 3.14, 3.14]}, "next_atom_beyond_those_A": 4.45, "Voronoi_volume_A3": 15.4, "from_the_nearest_Mo_site_A": 0.0, "Bader_charge_e": 0.75, "moment_muB": 0.0}, "over_the_lowest_form_eV": {"r²SCAN": 0.0}}], "lowest_form_over_the_lowest_state_of_V_here_eV": {"r²SCAN": 0.0, "PBEsol": 0.0, "RPBE": 0.0}}, {"defect": "V in place of Mo, with one Mo vacancy", "searched": {"PET-MAD": {"starts": 25, "forms": 7, "paths": 17}, "r²SCAN": {"forms": 7, "paths": 2, "further_tops_looked_at": 2}}, "forms": [{"form": "A", "V": {"neighbours_A": {"Mo": [2.71, 2.71, 2.71, 2.71, 2.71, 2.71, 2.71, 2.71, 3.14, 3.14, 3.14, 3.14, 3.14, 3.14]}, "next_atom_beyond_those_A": 4.45, "Voronoi_volume_A3": 15.4, "from_the_nearest_Mo_site_A": 0.0, "Bader_charge_e": 0.74, "moment_muB": 0.0}, "emptiest_Mo_site_before_it_was_emptied": {"neighbours_A": {"Mo": [2.73, 2.73, 2.73, 2.73, 2.73, 2.73, 2.73, 2.73, 3.15, 3.15, 3.15, 3.15, 3.15, 3.15]}, "next_atom_beyond_those_A": 4.46, "Voronoi_volume_A3": 15.6}, "nearest_atom_to_that_site_now_A": 2.71, "V_to_that_A": 7.04, "over_the_lowest_form_eV": {"r²SCAN": 0.0}}, {"form": "B", "V": {"neighbours_A": {"Mo": [2.71, 2.71, 2.71, 2.71, 2.71, 2.71, 2.71, 2.73, 3.13, 3.13, 3.13, 3.13, 3.13, 3.15]}, "next_atom_beyond_those_A": 4.45, "Voronoi_volume_A3": 15.4, "from_the_nearest_Mo_site_A": 0.0, "Bader_charge_e": 0.75, "moment_muB": 0.0}, "emptiest_Mo_site_before_it_was_emptied": {"neighbours_A": {"Mo": [2.73, 2.73, 2.73, 2.73, 2.73, 2.73, 2.73, 2.73, 3.15, 3.15, 3.15, 3.15, 3.15, 3.15]}, "next_atom_beyond_those_A": 4.46, "Voronoi_volume_A3": 15.6}, "nearest_atom_to_that_site_now_A": 2.71, "V_to_that_A": 5.23, "over_the_lowest_form_eV": {"r²SCAN": 0.01}}, {"form": "C", "V": {"neighbours_A": {"Mo": [2.71, 2.71, 2.71, 2.71, 2.71, 2.71, 2.71, 2.71, 3.13, 3.13, 3.13, 3.13, 3.14, 3.14]}, "next_atom_beyond_those_A": 4.45, "Voronoi_volume_A3": 15.4, "from_the_nearest_Mo_site_A": 0.0, "Bader_charge_e": 0.75, "moment_muB": 0.0}, "emptiest_Mo_site_before_it_was_emptied": {"neighbours_A": {"Mo": [2.73, 2.73, 2.73, 2.73, 2.73, 2.73, 2.73, 2.73, 3.15, 3.15, 3.15, 3.15, 3.15, 3.15]}, "next_atom_beyond_those_A": 4.46, "Voronoi_volume_A3": 15.6}, "nearest_atom_to_that_site_now_A": 2.71, "V_to_that_A": 4.45, "over_the_lowest_form_eV": {"r²SCAN": 0.04}}, {"form": "D", "V": {"neighbours_A": {"Mo": [2.7, 2.7, 2.7, 2.7, 2.7, 2.7, 2.72, 3.12, 3.12, 3.12, 3.14, 3.14, 3.14]}, "next_atom_beyond_those_A": 4.44, "Voronoi_volume_A3": 16.8, "from_the_nearest_Mo_site_A": 0.0, "Bader_charge_e": 0.75, "moment_muB": 0.0}, "emptiest_Mo_site_before_it_was_emptied": {"neighbours_A": {"Mo": [2.73, 2.73, 2.73, 2.73, 2.73, 2.73, 2.73, 2.73, 3.15, 3.15, 3.15, 3.15, 3.15, 3.15]}, "next_atom_beyond_those_A": 4.46, "Voronoi_volume_A3": 15.6}, "nearest_atom_to_that_site_now_A": 2.69, "V_to_that_A": 2.73, "over_the_lowest_form_eV": {"r²SCAN": 0.18}}], "lowest_form_over_the_lowest_state_of_V_here_eV": {"r²SCAN": 3.07, "PBEsol": 2.99, "RPBE": 2.77}, "main_hops": [{"hop": 1, "between_forms": ["D", "one that isn't listed"], "atoms_that_move_A": [["Mo", 2.67]], "Mo_at_the_top": {"neighbours_A": {"Mo": [2.62, 2.63, 2.68, 2.72, 2.73], "V": [2.68]}, "next_atom_beyond_those_A": 3.17, "Voronoi_volume_A3": 19.2, "Bader_charge_e": 0.06, "moment_muB": 0.0}, "top_over_the_lowest_form_eV": {"r²SCAN": 1.44}}, {"hop": 2, "between_forms": ["D", "D"], "atoms_that_move_A": [["V", 2.73]], "V_at_the_top": {"neighbours_A": {"Mo": [2.64, 2.64, 2.64, 2.65, 2.65, 2.65]}, "next_atom_beyond_those_A": 3.37, "Voronoi_volume_A3": 19.1, "Bader_charge_e": 0.76, "moment_muB": 0.6}, "top_over_its_two_ends_eV": {"r²SCAN": [1.33, 1.33]}, "top_over_the_lowest_form_eV": {"r²SCAN": 1.51}}], "lowest_route_in_any_direction": {"hops_in_a_repeat": 5, "repeat_A": 2.74, "highest_hop": 2, "migration_barrier_eV": {"r²SCAN": 1.51, "PBEsol": 1.41, "RPBE": 1.32}}}, {"defect": "V as an interstitial, or on a site beside an interstitial Mo atom", "not_calculated": "The learned potential put this defect's forms, and any routes that it found, over 1 eV above another's."}], "at_the_interface": [{"defect": "V on a site", "searched": {"PET-MAD": {"starts": 46, "forms": 31}, "r²SCAN": {"forms": 7}}, "forms": [{"form": "A", "V": {"height_A": -0.74, "neighbours_A": {"N": [2.02, 2.04]}, "next_atom_beyond_those_A": 2.57, "Voronoi_volume_A3": 13.5, "from_the_nearest_Mo_site_A": 0.13, "Bader_charge_e": 1.13, "moment_muB": 0.0}, "over_the_lowest_form_eV": {"r²SCAN": 0.0}}, {"form": "B", "V": {"height_A": -1.09, "neighbours_A": {"N": [2.17], "Mo": [2.59, 2.64, 2.66, 2.69, 2.81, 2.87], "Si": [2.71, 2.73, 2.81]}, "next_atom_beyond_those_A": 3.05, "Voronoi_volume_A3": 14.2, "from_the_nearest_Mo_site_A": 0.05, "Bader_charge_e": 0.87, "moment_muB": 0.73}, "over_the_lowest_form_eV": {"r²SCAN": 0.04}}], "lowest_form_over_the_lowest_state_of_V_here_eV": {"r²SCAN": 0.0, "PBEsol": 0.0, "RPBE": 0.0}}, {"defect": "V in place of Mo, with one Mo vacancy", "searched": {"PET-MAD": {"starts": 330, "forms": 329, "paths": 474}, "r²SCAN": {"forms": 34, "paths": 18, "further_tops_looked_at": 10}}, "forms": [{"form": "A", "V": {"height_A": -0.73, "neighbours_A": {"N": [2.03, 2.26]}, "next_atom_beyond_those_A": 2.53, "Voronoi_volume_A3": 14.5, "from_the_nearest_Mo_site_A": 0.09, "Bader_charge_e": 1.09, "moment_muB": 0.9}, "emptiest_Mo_site_before_it_was_emptied": {"height_A": -0.87, "neighbours_A": {"N": [2.23, 2.56], "Si": [2.61, 2.66], "Mo": [2.72, 2.78, 2.8, 2.81, 2.84, 2.94]}, "next_atom_beyond_those_A": 3.13, "Voronoi_volume_A3": 14.8}, "nearest_atom_to_that_site_now_A": 2.09, "V_to_that_A": 2.83, "over_the_lowest_form_eV": {"r²SCAN": 0.0}}, {"form": "B", "V": {"height_A": -0.81, "neighbours_A": {"N": [2.01]}, "next_atom_beyond_those_A": 2.61, "Voronoi_volume_A3": 17.7, "from_the_nearest_Mo_site_A": 0.14, "Bader_charge_e": 0.92, "moment_muB": 1.23}, "emptiest_Mo_site_before_it_was_emptied": {"height_A": -0.91, "neighbours_A": {"N": [2.32], "Mo": [2.66, 2.7, 2.71, 2.71, 2.72, 2.83, 3.06], "Si": [2.79]}, "next_atom_beyond_those_A": 3.14, "Voronoi_volume_A3": 15.6}, "nearest_atom_to_that_site_now_A": 2.5, "V_to_that_A": 2.83, "over_the_lowest_form_eV": {"r²SCAN": 0.99}}, {"form": "C", "V": {"height_A": -0.95, "neighbours_A": {"N": [2.27], "Mo": [2.56, 2.58, 2.64, 2.68, 2.85, 2.87, 2.93], "Si": [2.73]}, "next_atom_beyond_those_A": 3.1, "Voronoi_volume_A3": 15.0, "from_the_nearest_Mo_site_A": 0.16, "Bader_charge_e": 0.83, "moment_muB": -0.0}, "emptiest_Mo_site_before_it_was_emptied": {"height_A": -1.04, "neighbours_A": {"N": [2.32], "Si": [2.51], "Mo": [2.59, 2.65, 2.66, 2.69, 2.7, 2.8]}, "next_atom_beyond_those_A": 3.11, "Voronoi_volume_A3": 15.3}, "nearest_atom_to_that_site_now_A": 1.6, "V_to_that_A": 2.88, "host_atoms_well_off_their_sites": 2, "over_the_lowest_form_eV": {"r²SCAN": 1.0}}, {"form": "D", "V": {"height_A": -1.12, "neighbours_A": {"N": [2.29], "Si": [2.41], "Mo": [2.51, 2.59, 2.6, 2.67, 2.68]}, "next_atom_beyond_those_A": 3.03, "Voronoi_volume_A3": 15.4, "from_the_nearest_Mo_site_A": 0.09, "Bader_charge_e": 0.77, "moment_muB": -0.0}, "emptiest_Mo_site_before_it_was_emptied": {"height_A": -0.94, "neighbours_A": {"N": [2.41], "Mo": [2.69, 2.7, 2.72, 2.79, 2.79, 2.8], "Si": [2.7]}, "next_atom_beyond_those_A": 3.09, "Voronoi_volume_A3": 15.9}, "nearest_atom_to_that_site_now_A": 2.55, "V_to_that_A": 2.85, "over_the_lowest_form_eV": {"r²SCAN": 1.3}}, {"form": "E", "V": {"height_A": -0.74, "neighbours_A": {"N": [2.02]}, "next_atom_beyond_those_A": 2.68, "Voronoi_volume_A3": 15.5, "from_the_nearest_Mo_site_A": 0.09, "Bader_charge_e": 0.85, "moment_muB": 0.0}, "emptiest_Mo_site_before_it_was_emptied": {"height_A": -3.22, "neighbours_A": {"Mo": [2.62, 2.65, 2.68, 2.71, 2.71, 2.72, 2.75, 2.8, 3.1, 3.11, 3.13, 3.15, 3.23, 3.25]}, "next_atom_beyond_those_A": 4.3, "Voronoi_volume_A3": 15.3}, "nearest_atom_to_that_site_now_A": 2.45, "V_to_that_A": 3.33, "over_the_lowest_form_eV": {"r²SCAN": 2.11}}], "lowest_form_over_the_lowest_state_of_V_here_eV": {"r²SCAN": 1.0, "PBEsol": 1.19, "RPBE": 0.91}, "main_hops": [{"hop": 1, "between_forms": ["C", "D"], "atoms_that_move_A": [["V", 2.93], ["Mo", 1.14], ["Mo", 0.97]], "V_at_the_top": {"height_A": -1.36, "neighbours_A": {"Mo": [2.42, 2.47, 2.5, 2.62, 2.69, 2.95], "Si": [2.43]}, "next_atom_beyond_those_A": 3.09, "Voronoi_volume_A3": 16.9, "Bader_charge_e": 0.64, "moment_muB": 0.0}, "top_over_its_two_ends_eV": {"r²SCAN": [1.67, 1.37]}, "top_over_the_lowest_form_eV": {"r²SCAN": 2.67}}, {"hop": 2, "between_forms": ["E", "B"], "atoms_that_move_A": [["Mo", 2.76]], "Mo_at_the_top": {"height_A": -1.69, "neighbours_A": {"Mo": [2.62, 2.63, 2.64, 2.7, 2.83, 3.0, 3.06], "V": [2.76], "N": [3.02]}, "next_atom_beyond_those_A": 3.65, "Voronoi_volume_A3": 19.1, "Bader_charge_e": 0.02, "moment_muB": 0.0}, "top_over_its_two_ends_eV": {"r²SCAN": [0.69, 1.81]}, "top_over_the_lowest_form_eV": {"r²SCAN": 2.8}}], "lowest_route_along_[-111]": {"hops_in_a_repeat": 29, "repeat_A": {"[-111]": 13.64, "[1-12]": 7.72}, "highest_hop": 2, "migration_barrier_eV": {"r²SCAN": 2.8, "PBEsol": 2.61, "RPBE": 2.49}}, "lowest_route_along_[1-12]": {"hops_in_a_repeat": 29, "repeat_A": {"[-111]": 13.64, "[1-12]": 7.72}, "highest_hop": 2, "migration_barrier_eV": {"r²SCAN": 2.8, "PBEsol": 2.61, "RPBE": 2.49}}}, {"defect": "V as an interstitial, or on a site beside an interstitial Mo atom", "searched": {"PET-MAD": {"starts": 314, "paths": 620}, "r²SCAN": {"paths": 12, "further_tops_looked_at": 17}}, "lowest_form_over_the_lowest_state_of_V_here_eV": {"r²SCAN": 0.51, "PBEsol": 0.44, "RPBE": 0.68}, "main_hops": [{"hop": 1, "between_forms": ["E", "one that isn't listed"], "atoms_that_move_A": [["V", 2.16]], "V_at_the_top": {"height_A": 0.56, "neighbours_A": {"N": [1.85, 2.02], "Mo": [2.2], "Si": [2.4]}, "next_atom_beyond_those_A": 2.48, "Voronoi_volume_A3": 11.9, "Bader_charge_e": 1.04, "moment_muB": 0.0}, "top": "Its higher end, as no barrier was found between the two.", "top_over_the_lowest_form_eV": {"r²SCAN": 2.54}}, {"hop": 2, "between_forms": ["E", "C"], "atoms_that_move_A": [["V", 4.01], ["Si", 1.42]], "V_at_the_top": {"height_A": 1.12, "neighbours_A": {"N": [1.9, 1.92, 2.08], "Mo": [2.3]}, "next_atom_beyond_those_A": 2.7, "Voronoi_volume_A3": 11.7, "Bader_charge_e": 1.3, "moment_muB": 1.08}}, {"hop": 3, "between_forms": ["F", "one that isn't listed"], "atoms_that_move_A": [["V", 2.38], ["Si", 0.87]], "V_at_the_top": {"height_A": 0.34, "neighbours_A": {"N": [1.87], "Mo": [2.2]}, "next_atom_beyond_those_A": 2.49, "Voronoi_volume_A3": 14.0, "Bader_charge_e": 0.8, "moment_muB": 0.01}, "top_over_the_lowest_form_eV": {"r²SCAN": 3.08}}, {"hop": 4, "between_forms": ["F", "D"], "atoms_that_move_A": [["V", 1.63]], "V_at_the_top": {"height_A": 0.22, "neighbours_A": {"N": [1.93, 2.59], "Mo": [2.24, 2.37, 2.43], "Si": [2.48]}, "next_atom_beyond_those_A": 2.67, "Voronoi_volume_A3": 12.6, "Bader_charge_e": 0.8, "moment_muB": 0.0}}], "lowest_route_along_[-111]": {"hops_in_a_repeat": 12, "repeat_A": {"[-111]": 13.64, "[1-12]": 0.0}, "highest_hop": 4}, "lowest_route_along_[1-12]": {"hops_in_a_repeat": 7, "repeat_A": {"[-111]": 0.0, "[1-12]": 7.72}, "highest_hop": 2}}], "no_result": "These searches give no activation energy along the interface, since its energies there include the clean cell's own gain.", "run_times": ["search for forms and paths on the learned potential PET-MAD, 26 runs (127 to 203 atoms): 1 to 3,075 s each on 8 vCPUs (AMD EPYC, AMD EPYC 9755, Intel Xeon).", "search for forms and paths on the learned potential PET-MAD, 2 runs (201 to 203 atoms): 10,163 to 16,691 s each on 16 vCPUs (AMD EPYC 9755).", "force constants on the learned potential PET-MAD, from which DFT's optimiser starts, 33 runs (201 to 203 atoms): 67 to 486 s each on 8 vCPUs (AMD EPYC 9755).", "r²SCAN relaxations of forms, paths and saddles in the DFT code, 40 runs (201 to 203 atoms): 34 to 543 s each on one H100.", "r²SCAN single point, with a search for lower electronic states, in the DFT code, 25 runs (127 to 203 atoms): 26 to 69 s each on one H100.", "PBEsol stresses of the perfect crystal, for its lattice, in the DFT code (1 atoms): 5 s on 16 vCPUs (AMD EPYC).", "PBEsol single point, with a search for lower electronic states, in the DFT code, 13 runs (127 to 203 atoms): 26 to 46 s each on one H100.", "RPBE stresses of the perfect crystal, for its lattice, in the DFT code (1 atoms): 4 s on 16 vCPUs (AMD EPYC).", "RPBE single point, with a search for lower electronic states, in the DFT code, 13 runs (127 to 203 atoms): 20 to 53 s each on one H100.", "r²SCAN single point, with a search for lower electronic states, in the DFT code (202 atoms): 45 s on one H200.", "PBEsol single point, with a search for lower electronic states, in the DFT code (202 atoms): 24 s on one H200.", "RPBE single point, with a search for lower electronic states, in the DFT code (202 atoms): 27 s on one H200.", "r²SCAN relaxations of forms, paths and saddles in the DFT code, 9 runs (127 to 128 atoms): 679 to 3,929 s each on 16 vCPUs (AMD EPYC 9755, Intel Xeon 6975P-C).", "r²SCAN single point, with a search for lower electronic states, in the DFT code (128 atoms): 387 s on 16 vCPUs (AMD EPYC).", "PBEsol single point, with a search for lower electronic states, in the DFT code (128 atoms): 217 s on 16 vCPUs (AMD EPYC).", "RPBE single point, with a search for lower electronic states, in the DFT code (128 atoms): 160 s on 16 vCPUs (AMD EPYC)."]}